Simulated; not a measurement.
{"formula": "Sr2Pb2DyCu3O8", "space_group": "P4/mmm", "property": "orbital make-up of the electronic states", "method": {"name": "r²SCAN+U (U = 3 eV on Cu), with Löwdin's projections of the states", "program": "our DFT code", "known_error": "In our tests on eleven compounds of Cr to Ni, VASP's U, which acts on other orbitals than our DFT code's, gave the d states 1 to 9 points more of the valence edge, in one made the lowest empty state another band's, and moved the d states' centre up by up to 0.4 eV and the anion's p down by up to 0.6 in the five where those were compared, while another choice of orbitals often changes a share by 10 to 60% of itself."}, "notes": ["Our DFT code projects the states on free atoms' orbitals, made orthogonal by Löwdin's method, and our own script averages over energy, so counts and shares are approximate.", "A shell's centre is the mean energy of the middle 80% of its filled states, over all its element's atoms, and its marks are the means around their 10% and 90% points. Its count includes its share of the bonds, so a formally empty shell has one too.", "What a shell has below the lowest energy that is counted, as in the 2s bands of N, O and F, is left out, so its count can be short.", "Energies are from the valence-band top, and states are counted down to −12 eV, or −17 for Pb 6s. A shell may have gaps between its marks, so its centre is a mean and needn't be a level. Weight in a distant band can pull a mark far out, and the centre too.", "The U lowers the filled states of the shell that it acts on and raises the empty ones, so these figures depend on its size.", "The shares of the highest filled and the lowest empty state are means over any states that are degenerate with them. Those within 0.3 eV can differ, since a flatter band nearby can outweigh that state.", "The rest of the states lies in shells that aren't named, such as most elements' outer s, or in no orbital, as between the atoms. Most metals' empty p shells aren't projected on, so their neighbours' counts and shares take in part of that weight.", "The empty d shell of Sr is projected on for the shares, and not for the counts.", "The d shells of Sr and Dy are wide enough to take in part of the neighbours' states, so their weight in the filled states can be too high.", "These states are calculated without spin–orbit coupling, which would split Pb 6p.", "The remaining notes are on the crystal's structure and ground state.", "Dy is calculated as trivalent, with its 4f electrons held in the core, so their moment and levels are left out. Its PAW file is pslibrary's, regenerated with an added f projector that was set by agreement with VASP.", "VASP's runs for spin–orbit coupling didn't start from the ground state's filling of the orbitals, and with a U they may have ended in others.", "In our tests on ten oxides and oxychlorides of divalent Cu, the gap in r²SCAN with a U missed measured ones by 0.4 eV on average, and was from 1.0 too narrow to 0.4 too wide.", "The ground state's values with spin–orbit coupling are our DFT code's without it, plus the changes that VASP finds in r²SCAN+U, since our DFT code can't add it with our PAW files that hold 4f electrons in the core.", "r²SCAN+U can choose the wrong magnetic order, or give one to a crystal that really has none.", "Where Cu is beyond divalent, the gap and the moments can be false: r²SCAN with a U gave both to LaCuO₃, whose films are paramagnetic metals (Wang et al., arXiv:2504.07369, 2025)."], "caution": "The crystal's structure or ground state is in some doubt; see the notes after the results.", "structure": {"cell": {"a": 3.806, "c": 15.803}, "sites": [["Sr", "2g", 0, 0, 0.2194], ["Pb", "2h", 0.5, 0.5, 0.3861], ["Dy", "1a", 0, 0, 0], ["Cu", "1b", 0, 0, 0.5], ["Cu", "2h", 0.5, 0.5, 0.1042], ["O", "2g", 0, 0, 0.3821], ["O", "2h", 0.5, 0.5, 0.2502], ["O", "4i", 0, 0.5, 0.0912]], "relaxed_in": "r²SCAN+U (U = 3 eV on Cu)", "starting_structure": "a calculated one from the Materials Project"}, "values": {"filled_shells": {"Pb 6s": {"electrons_per_atom": 1.8, "centre_eV": -6.65, "lower_mark_eV": -8.3, "upper_mark_eV": -1.1}, "Pb 6p": {"electrons_per_atom": 1.2, "centre_eV": -3.28, "lower_mark_eV": -5.7, "upper_mark_eV": -1.1}, "Dy 5d": {"electrons_per_atom": 1.2, "centre_eV": -3.8, "lower_mark_eV": -6.1, "upper_mark_eV": -1.8}, "Cu 3d": {"electrons_per_atom": 9.3, "centre_eV": -3.56, "lower_mark_eV": -5.7, "upper_mark_eV": -1.4}, "O 2p": {"electrons_per_atom": 5.1, "centre_eV": -2.89, "lower_mark_eV": -5.6, "upper_mark_eV": -1.1}}, "shares_within_0.3_eV_of_the_valence_band_top_percent": {"O 2p": 64, "Pb 6s": 16, "Cu 3d": 12, "Pb 6p": 6, "the rest": 2}, "shares_within_0.3_eV_of_the_conduction_band_bottom_percent": {"Cu 3d": 66, "O 2p": 18, "Pb 6p": 1, "Dy 5d": 1, "the rest": 14}, "shares_of_the_highest_filled_state_percent": {"O 2p": 63, "Pb 6s": 23, "Cu 3d": 6, "Pb 6p": 5, "Sr 4d": 1, "the rest": 1}, "shares_of_the_lowest_empty_state_percent": {"Cu 3d": 69, "O 2p": 14, "Pb 6p": 1, "Dy 5d": 1, "the rest": 16}}, "ground_state": {"method": "r²SCAN+U", "program": "our DFT code", "energy_above_hull_meV_per_atom": 13, "magnetic_order_without_4f_moments": "antiferromagnetic"}, "notes_on_the_results": {"notes": ["The remaining notes are on the crystal's structure and ground state.", "The electrons with a U may settle in several states, and this is the lowest that a search found in this cell."]}, "run_times": {"this_property": ["Our DFT code, r²SCAN+U single point with density of states, 2 runs (32 atoms, 75 k-points, 484-point k-mesh for the density of states, spin-polarised): 71 to 75 s each on 16 vCPUs (AMD EPYC).", "Of these, the runs added for the analysis of the shells (methods run: r²SCAN+U) used 19 vCPU-minutes.", "Of these, the runs added for the analysis of the band edges (methods run: r²SCAN+U) used 20 vCPU-minutes.", "A calculation may also rest on runs that weren't added for it."]}}